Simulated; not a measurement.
{"formula": "Ag2O", "space_group": "Pn-3m", "property": "surface energy and band edges", "of": {"face": "(2 2 1)", "termination": "half a plane of Ag, with O at 0.40 Å beneath it as cut"}, "method": {"name": "r²SCAN on a slab", "program": "dft", "known_error": "In our r²SCAN tests on ten faces, ionisation energies were 0.8 eV too low on average and up to 1.7 (MgO and ZnO), and seven faces' affinities 0.4 eV off on average and up to 1.2; the surface energy is untested."}, "notes": ["The band edges given are the crystal's own.", "The surface stress is rough: in our test on one face of a metal, it went from 0.8 to 1.9 N/m with the mesh and the thickness.", "The cut leaves half of one plane on each side, and a face that ends in a whole plane can have very different values.", "The cut breaks 5.9 Ag–O (2.06 Å) bonds per nm², for the two new faces together.", "The slab is bare and stoichiometric. A learned potential (PET-OMat) chose its cut and starting positions, from which r²SCAN relaxed it, with its middle held. A reconstruction may have been missed.", "The remaining notes are on the crystal's structure and ground state.", "r²SCAN puts Cu's and Ag's filled d levels too high, so such a compound's gap is typically 0.8 to 1.5 eV too narrow, and can close."], "caution": "Some of these results are doubtful; see the notes after them.", "values": {"surface_energy_J_per_m2": 0.67, "ionisation_energy_eV": 5.18, "electron_affinity_eV": 4.94, "work_function_eV": 5.08, "gap_at_face_eV": 0.0, "tensile_surface_stress_averaged_over_directions_N_per_m": 0.8, "outer_atoms_move_out_from_slab_middle_A": {"Ag": {"least": -1.26, "greatest": -0.87}}}, "structure": {"origin_choice": 2, "cell": {"a": 4.757}, "sites": [["Ag", "4b", 0, 0, 0], ["O", "2a", 0.25, 0.25, 0.25]], "relaxed_in": "r²SCAN", "starting_structure": "a measured one from the Crystallography Open Database", "slab": {"atoms": 132, "thickness_A": 17.4, "surface_cell": {"a": 6.73, "b": 20.18, "gamma": 90.0}}}, "ground_state": {"method": "r²SCAN", "program": "dft", "energy_above_hull_meV_per_atom": 0, "magnetic_order": "none"}, "notes_on_the_results": {"notes": ["Relaxing moves Ag atoms by up to 1.8 Å, so the values are of a face that has rearranged, and may no longer end as it was cut.", "The face has states of its own at the Fermi level. Moments or a larger reconstruction could open a gap and lower the energy.", "HSE06 wasn't run on this slab, and so gives no band edges, but it gives the crystal a gap of 1.14 eV.", "The surface stress isn't converged with thickness: a thinner slab gives 0.6 N/m.", "Another cut of this face gives 0.63 J/m², as the mean of its two sides.", "Another cut of this face, which the learned potential puts about as low or lower, wasn't calculated to the end or failed a check."]}, "run_times": {"this_property": ["The learned potential PET-OMat, first guess at the structure, which DFT may not use (6 atoms): 9 s on 4 vCPUs (AMD EPYC).", "The learned potential PET-OMat, screening and relaxations of candidate slabs, 3 runs (at most 128 atoms): from 1.9 min (1 face) to 5.2 min (8 faces) on 16 vCPUs (AMD EPYC), summing to 11 min.", "r²SCAN relaxation in a fixed cell, 8 runs (cell with vacuum): from 74 s (60 atoms, 8 k-points, 5 steps) to 14 min (132 atoms, 6 k-points, 8 steps) on 16 vCPUs (AMD EPYC), summing to 36 min.", "r²SCAN single point, 14 runs: from 21 s (12 atoms, 198 k-points) to 5.6 min (132 atoms, 9 k-points, cell with vacuum) on 16 vCPUs, summing to 35 min.", "r²SCAN single point, 3 runs: from 13 s (12 atoms, 160 k-points) to 37 s (12 atoms, 195 k-points) on 4 vCPUs (AMD EPYC), summing to 70 s.", "r²SCAN single point with band energies, 3 runs (cell with vacuum): from 4.5 min (84 atoms, 15 k-points, bands at 17 k-points) to 11 min (132 atoms, 9 k-points, bands at 14 k-points) on 16 vCPUs (AMD EPYC), summing to 21 min.", "r²SCAN single point with band energies, 2 runs (6 atoms, bands at 1 k-point): 6 s (128 k-points) and 6 s (256 k-points) on 4 vCPUs (AMD EPYC).", "HSE06 single point (6 atoms, 128 k-points): 11 s on 16 vCPUs (AMD EPYC).", "HSE06 single point (60 atoms, 6 k-points, cell with vacuum): 35 min on 32 vCPUs (AMD EPYC).", "Together these used 46 vCPU-hours.", "These runs were for 5 cuts of its faces together."]}}